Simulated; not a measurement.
{"formula": "Ba2SrAg", "space_group": "P4mm", "property": "orbital make-up of the electronic states", "method": {"name": "r²SCAN, with Löwdin's projections of the states", "program": "our DFT code", "known_error": "In our tests on 61 crystals, our DFT code and VASP agreed within 0.05 eV on a centre and 1 point on a share nine times in ten, but another choice of orbitals often changes a share by 10 to 60% of itself, and typically moves a centre by 0.1 eV, or by 0.3 for an early metal's d and 0.7 for a metal's p."}, "notes": ["Our DFT code projects the states on free atoms' orbitals, made orthogonal by Löwdin's method, and our own script averages over energy, so counts and shares are approximate.", "A shell's centre is the mean energy of the middle 80% of its filled states, over all its element's atoms, and its marks are the means around their 10% and 90% points. Its count includes its share of the bonds, so a formally empty shell has one too.", "Energies are from the Fermi level, and states are counted down to −12 eV, or −17 for Ba 5p. A shell may have gaps between its marks, so its centre is a mean and needn't be a level. Weight in a distant band can pull a mark far out, and the centre too.", "Densities of states are of both spins, and are converged to about 5%, except beside narrow peaks and in dips. Those at the Fermi level are averaged over about 0.1 eV, so beside a steep edge they take in its tail.", "The rest of the states lies in shells that aren't named, such as most elements' outer s, or in no orbital, as between the atoms. Most metals' empty p shells aren't projected on, so their neighbours' counts and shares take in part of that weight.", "The empty d shells of Ba and Sr are projected on for the shares, and not for the counts.", "The d shells of Ba and Sr are wide enough to take in part of the neighbours' states, so their weight at the Fermi level can be too high.", "These states are calculated without spin–orbit coupling, which would split Ba 5p."], "structure": {"cell": {"a": 4.106, "c": 11.037}, "sites": [["Ba", "1a", 0, 0, 0], ["Ba", "1b", 0.5, 0.5, 0.3379], ["Sr", "1a", 0, 0, 0.656], ["Ag", "1b", 0.5, 0.5, 0.8158]], "relaxed_in": "r²SCAN", "starting_structure": "a calculated one from the Alexandria database"}, "values": {"filled_shells": {"Ba 5p": {"electrons_per_atom": 6.0, "centre_eV": -14.69, "lower_mark_eV": -15.0, "upper_mark_eV": -14.4}, "Ag 4d": {"electrons_per_atom": 9.9, "centre_eV": -4.85, "lower_mark_eV": -5.0, "upper_mark_eV": -4.7}}, "states_at_the_fermi_level_per_eV_per_atom": 0.56, "mean_states_per_eV_per_atom_in_ranges_from_the_fermi_level": {"−1.5 to 0 eV": 0.73, "−0.3 to 0 eV": 0.6, "0 to 0.3 eV": 0.94, "0 to 1.5 eV": 1.38}, "shares_at_the_fermi_level_percent": {"Ba 5d": 52, "Sr 4d": 25, "Ag 4d": 1, "the rest": 22}, "states_at_the_fermi_level_per_eV_per_atom_of_its_element": {"Ba 5d": 0.58, "Sr 4d": 0.56, "Ag 4d": 0.021}}, "ground_state": {"method": "r²SCAN", "program": "our DFT code", "energy_above_hull_meV_per_atom": null, "magnetic_order": "ferrimagnetic"}, "notes_on_the_results": {"notes": ["Within 1.5 eV of the Fermi level the density of states, per eV and atom and averaged over about 0.1 eV, is highest (1.82) at +1.15 eV. Within 1.5 eV of the Fermi level it is lowest (0.29) at the lower end of that range.", "The remaining notes are on the crystal's structure and ground state.", "The spin density's absolute value adds up to 1.38 μB per formula unit, and the moments within atomic spheres, without their signs, to 0.09. Before it's relaxed, this state lies 20 meV per atom below the one without spin. DFT often gives a metal weak moments that the real one lacks, so this one's may not be real.", "The energy above the hull has no value, since the competing phases weren't searched for spins that no one atom holds, which could lower them too. Another structure of this formula, one from Alexandria in space group Pnma, lies 33 meV per atom below the crystal's state without spin."]}, "run_times": {"this_property": ["Our DFT code, r²SCAN single point with density of states, 2 runs (4 atoms, 324 k-points, 1,536-point k-mesh for the density of states, spin-polarised): 7.2 to 8.6 min each on 4 vCPUs (Intel Xeon).", "Our DFT code, r²SCAN single point with density of states, 2 runs (4 atoms, 324 k-points, 1,536-point k-mesh for the density of states, spin-polarised): 71 s to 4.1 min each on 16 vCPUs (Intel Xeon).", "Together these used 2.5 vCPU-hours.", "Of these, the runs added for the analysis of the shells (methods run: r²SCAN) used 1.7 vCPU-hours.", "Of these, the runs added for the analysis of the Fermi level (methods run: r²SCAN) used 48 vCPU-minutes.", "A calculation may also rest on runs that weren't added for it."]}}